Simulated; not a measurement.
{"formula": "Rb3P11", "space_group": "Pbcn", "property": "band gap", "method": {"name": "HSE06, without phonons or spin–orbit coupling, but for the values that name the coupling", "program": "dft", "known_error": "In our tests on 150 semiconductors to which it gave 1 to 4 eV, HSE06 missed the measured gap by 0.3 eV on average, and was up to about 1 eV too narrow in ionic ones."}, "notes": ["HSE06's band edges were sought on its k-mesh, at points where the ground state's bands lie at or near their edges, and where its own levels pointed to a narrower gap. So a place that symmetry doesn't fix is usually taken from those bands, and is only rough.", "Coordinates of k are in the reciprocal axes of the conventional cell."], "structure": {"cell": {"a": 10.63, "b": 14.638, "c": 10.369}, "sites": [["Rb", "4c", 0, 0.1948, 0.25], ["Rb", "8d", 0.2231, 0.4859, 0.0801], ["P", "4c", 0, 0.962, 0.25], ["P", "8d", 0.0192, 0.3417, 0.5032], ["P", "8d", 0.0759, 0.136, 0.8863], ["P", "8d", 0.0795, 0.3698, 0.8192], ["P", "8d", 0.0979, 0.2131, 0.5663], ["P", "8d", 0.1787, 0.2391, 0.7635]], "relaxed_in": "r²SCAN+rVV10", "starting_structure": "a calculated one from the Materials Project"}, "values": {"band_gap_eV": 2.61, "gap_type": "indirect, but nearly direct", "valence_top_at": "near k = (0.06, 0.08, 0.39)", "conduction_bottom_at": "Γ", "least_direct_gap_eV": 2.62, "least_direct_gap_at": "Γ", "band_gap_with_spin_orbit_eV": 2.61}, "ground_state": {"method": "r²SCAN+rVV10", "program": "dft", "energy_above_hull_meV_per_atom": 0, "band_gap_eV": 2.01, "magnetic_order": "none"}, "notes_on_the_results": {"notes": ["At their nearest, the two edges' k-points lie 0.24 Å⁻¹ apart.", "Spin–orbit coupling doesn't change the gap in r²SCAN on this structure, and so is taken not to change HSE06's."]}, "run_times": {"this_property": ["HSE06 single point with band energies (56 atoms, 4 k-points, bands at 7 k-points): 63 s on 32 vCPUs (AMD EPYC).", "r²SCAN single point, 2 runs (56 atoms): 11 s (8 k-points) and 18 s (24 k-points) on 16 vCPUs (AMD EPYC).", "r²SCAN single point with band energies, 2 runs (56 atoms, 8 k-points): 24 s (bands at 11 k-points) and 39 s (bands at 34 k-points) on 16 vCPUs (AMD EPYC).", "r²SCAN+SOC single point with band energies (56 atoms, 8 k-points, with a search for the band edges over many further k-points): 71 s on 16 vCPUs (AMD EPYC).", "Together these used 77 vCPU-minutes.", "Of these, the runs added for a study of the band edges with spin–orbit coupling (methods run: r²SCAN, r²SCAN+SOC) used 43 vCPU-minutes.", "A calculation may also rest on runs that weren't added for it."]}}